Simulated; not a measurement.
{"formula": "RbEu2Br5", "space_group": "I4/mcm", "property": "refractive index and optical absorption", "method": {"name": "r²SCAN+rVV10 by independent particles, moved to HSE06's gap, without excitons, local fields, phonons or spin–orbit coupling", "program": "dft", "known_error": "We have no test on magnets, and in our tests on 54 other crystals with direct gaps over 1.2 eV, it missed the refractive index measured below the gap by 3% on average."}, "notes": ["The onsets share the error of HSE06's gap. In our tests on three rock-salt chalcogenides of divalent europium, HSE06's gap was 1 to 1.5 eV narrower than the measured one, and we have no test on its other compounds.", "Coordinates of k are in the reciprocal axes of the conventional cell.", "The remaining notes are on the crystal's structure and ground state.", "r²SCAN can make the volume of a compound of divalent Eu 5% too small.", "r²SCAN puts europium's filled 4f states too high, so the real gap may be much wider than r²SCAN's.", "r²SCAN+rVV10 can choose the wrong magnetic order, or give one to a crystal that really has none."], "caution": "Some of these results are doubtful; see the notes after them.", "structure": {"cell": {"a": 8.39, "c": 14.215}, "sites": [["Rb", "4a", 0, 0, 0.25], ["Eu", "8h", 0.1556, 0.6556, 0], ["Br", "4c", 0, 0, 0], ["Br", "16l", 0.1486, 0.6486, 0.3655]], "relaxed_in": "r²SCAN+rVV10", "starting_structure": "a calculated one from the Open Quantum Materials Database"}, "values": {"refractive_index_at_long_wavelengths": 1.82, "electronic_permittivity": 3.32, "refractive_index_at_589_nm": 1.86, "refractive_index_at_589_nm_by_polarisation": {"across c": 1.89, "along c": 1.82}, "birefringence_at_long_wavelengths": 0.054, "birefringence_at_589_nm": 0.067, "abbe_number": 25, "onset_of_direct_absorption_at_1_per_μm_eV": 3.29, "onset_above_band_gap_eV": 0.02, "onset_of_direct_absorption_at_10_per_μm_eV": 3.91, "direct_absorption_at_589_nm_per_μm": 0, "efficiency_of_an_ideal_solar_cell_0.5_μm_thick_by_direct_absorption_percent": 2.3}, "ground_state": {"method": "r²SCAN+rVV10", "program": "dft", "energy_above_hull_meV_per_atom": 18, "magnetic_order": "ferromagnetic", "kind_of_order_is_decided_in_this_method": false}, "notes_on_the_results": {"notes": ["Every transition is moved up by 2.14 eV, which makes the least direct gap 3.27 eV, as in HSE06. That is also its band gap.", "The transition across r²SCAN+rVV10's least direct gap, at the zone-boundary point k = (0, 0, 1), is weak: its Kane energy 2|p|²/m is 0.19 eV, as a mean over polarisations (0.28 across c and 0.01 along c). That is summed over the 21 transitions within about 0.03 eV of the lowest. No transition at that point up to 3.0 eV higher has a mean Kane energy of 1 eV.", "Some polarisation reaches 1 per μm at 3.28 eV, and at 3.46 eV all of them do, a spread of 0.18 eV. By axis, it is first reached at 3.28 eV across c and 3.46 eV along c.", "Up to 10 eV, the mean ε₂, smoothed by 0.1 eV, has peaks of 0.79 at 3.9 eV, 0.77 at 4.7 eV and 6.5 at 9.7 eV.", "The shift exceeds the gap that it corrects, so the strength of the absorption near the edge is uncertain. Where that absorption is strong, the index is uncertain too, even at long wavelengths. In a magnet one shift for all transitions is crude, and those within an ion's own shell, which colour many such crystals, are missing. r²SCAN+rVV10 misplaces the f levels of Eu, so the transitions from or to them are unreliable.", "The remaining notes are on the crystal's structure and ground state.", "The crystal lies 18 meV per atom above another structure of this formula, one built by analogy with a form of RbSr₂Br₅, in space group P2_1/c.", "The magnetic order is undecided, since the lowest states are too close to rank with confidence."]}, "run_times": {"this_property": ["HSE06 single point with band energies (16 atoms, 16 k-points, bands at 3 k-points, spin-polarised): 50 s on 16 vCPUs (Intel Xeon).", "r²SCAN+rVV10 single point with independent-particle optics (16 atoms, 128 k-points, 227 bands, k·p interpolation between the k-points, spin-polarised): 3.0 min on 16 vCPUs (Intel Xeon).", "r²SCAN+rVV10 single point with independent-particle optics (16 atoms, 128 k-points, 1 k-point for the optics, 74 empty bands, spin-polarised): 1.9 min on 16 vCPUs (Intel Xeon).", "Together these used 92 vCPU-minutes."]}}